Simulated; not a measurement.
{"formula": "FrAmNb2O7", "space_group": "Pmc2_1", "property": "relaxed structure and formation energy", "method": {"name": "r²SCAN", "program": "dft", "known_error": "On compounds of Pa to Cm in our tests, with or without rVV10, it missed over 50 measured formation enthalpies by 0.07 to 0.08 eV per atom and 147 volumes by 2.2% on average."}, "notes": ["DFT took every step of the relaxation. No distortion of lower symmetry was looked for, except any that an order of spins or orbitals brings, so the crystal may be unstable against one.", "The values with spin–orbit coupling rest on a further run, with no atom moved and the spins started along c. All the others leave it out. With Pa to Cm we haven't tested the coupling's effect on the formation energy against measurement, and it can differ much between functionals and between programs.", "The hull is built from a list of measured and predicted phases of these elements, in the same method. Most of those were relaxed by a learned potential and then loosely by DFT, which in a few left the potential's cell as it was.", "The density takes Am's mass number as 243.", "A label such as O1 counts that element's sites, in the structure's order.", "Our list of phases has no other structure of this formula, so none was compared.", "Nearly all the compounds of Am and Fr from which the hull is built are copies of like elements' compounds, so a missing competing phase is likelier than usual.", "A partly filled 5f shell has several states in r²SCAN, and a calculation can end in one that is up to 0.1 eV per atom above the lowest, with another gap and another ranking of the magnetic orders. In our tests against measurement, r²SCAN bound trivalent americium too weakly, by about 0.8 eV for each Am atom, and tetravalent by 0.4. So it can make americium divalent where it really isn't.", "The moments on americium are the spins alone, without the orbital moment. In trivalent americium, the usual kind, the orbital moment cancels the spin, so americium may really have no moment.", "Francium and americium have no stable isotopes, so this crystal is radioactive.", "r²SCAN can choose the wrong magnetic order, or give one to a crystal that really has none."], "caution": "Some of these results are doubtful; see the notes after them.", "values": {"formation_energy_eV_per_atom": -2.944, "energy_above_hull_meV_per_atom": 17, "band_gap_eV": 0.57, "gap_is_direct": false, "least_direct_gap_eV": 0.74, "density_g_per_cm3": 7.42, "volume_Å3_per_atom": 15.53, "magnetic_order": "ferromagnetic", "kind_of_order_is_decided_in_this_method": false, "net_moment_μB_per_formula_unit": 6.0, "formation_energy_with_spin_orbit_eV_per_atom": -2.957, "band_gap_with_spin_orbit_eV": 0.48, "dimensions_of_bonding": 3, "is_polar": true, "nearest_neighbours_Å": {"Nb–O": 1.76, "Am–O": 2.32, "Fr–O": 3.06}, "neighbours": {"Fr": "8 O at 3.06 to 3.37 Å [FrO₈ cube; 2 more O at 3.86 Å]", "Am": "10 O (8 at 2.32 to 2.65 and 2 at 3.11 to 3.17 Å) [2 more O at 3.29 Å]", "Nb": "6 O at 1.76 to 2.31 Å [NbO₆ octahedron, uneven bonds, angles 77 to 102°]", "O1": "2 Nb at 2.31 Å and 4 Am (2 at 2.32 to 2.42 and 2 at 3.11 to 3.17 Å)", "O2": "1 Nb at 1.76 Å and 4 Fr at 3.06 to 3.37 Å", "O3": "2 Nb at 1.95 and 2.04 Å (151° apart) and 1 Am at 2.49 Å", "O4": "2 Nb at 2.00 and 2.09 Å (142° apart) and 2 Am at 2.48 and 2.65 Å"}, "shortest_distances_of_other_pairs_Å": {"Am–Nb": 3.42, "Fr–Fr": 3.79, "Am–Am": 3.82, "Nb–Nb": 3.86}, "lowest_mixture_of_other_formulas": [{"formula": "AmNbO4", "space_group": "C2/c", "share_of_atoms": 0.545, "formation_energy_eV_per_atom": -3.183, "structure_is_by_analogy": true}, {"formula": "FrNbO3", "space_group": "P2_1/c", "share_of_atoms": 0.455, "formation_energy_eV_per_atom": -2.693, "structure_is_by_analogy": true}], "energy_above_that_mixture_meV_per_atom": 17}, "structure": {"cell": {"a": 11.452, "b": 5.447, "c": 5.478}, "sites": [["Fr", "2a", 0, 0.2404, 0], ["Am", "2b", 0.5, 0.2444, 0.024], ["Nb", "4c", 0.3017, 0.2494, 0.49], ["O", "2b", 0.5, 0.1775, 0.4609], ["O", "4c", 0.1491, 0.2933, 0.4966], ["O", "4c", 0.3148, 0.0557, 0.1735], ["O", "4c", 0.3558, 0.4627, 0.7646]], "relaxed_in": "r²SCAN", "before_relaxation": {"source": "a guess, made by putting other elements into another crystal's structure, with its cell estimated from like compounds, by learned potentials and a fit to DFT's volumes", "space_group": "Pmc2_1", "cell": {"a": 11.357, "b": 5.466, "c": 5.509}, "sites": [["Fr", "2a", 0, 0.2393, 0], ["Am", "2b", 0.5, 0.2496, 0.0332], ["Nb", "4c", 0.2997, 0.2489, 0.4929], ["O", "2b", 0.5, 0.1708, 0.4581], ["O", "4c", 0.145, 0.3016, 0.4989], ["O", "4c", 0.3095, 0.0537, 0.1777], ["O", "4c", 0.3581, 0.4661, 0.762]]}}, "notes_on_the_results": {"notes": ["Through its 10 O, Am shares faces with 2 Am and 4 Nb, edges with 2 Am and 4 Nb, and corners with 4 Am. Through its 6 O, Nb shares faces with 2 Am, edges with 2 Am, and corners with 5 Nb (Nb–O–Nb 142 to 159°). That count leaves out Fr.", "The formation energy is relative to bcc Fr (a calculated form, as the solid has never been made), distorted double hcp Am (antiferromagnetic in r²SCAN, unlike the real metal), bcc Nb and O₂ molecules.", "The relaxed crystal is itself among the listed phases, one built by analogy with a form of CsNdNb₂O₇.", "The magnetic order is undecided, since the lowest states are too close to rank with confidence.", "The band gap is indirect, from the zone-boundary point k = (0.5, 0, 0) to the zone-boundary point k = (0, 0.5, 0.5). Both edges of the gap belong to the majority spin. The least direct gap within one spin lies at a point near k = (0.04, 0.17, 0.1). r²SCAN puts the filled 5f levels of americium too high and the empty ones too low, so the real gap may be much wider than r²SCAN's, as it was by 1.5 to 2 eV in our tests of three dioxides. Here k is in the reciprocal axes of the conventional cell.", "Spin–orbit coupling changes the gap by at most a third, and on average narrows the direct gaps by under a third of the least one, so the bands are taken not to be inverted by it."]}, "run_times": {"relaxation_and_ground_state": ["r²SCAN single point (22 atoms, 24 k-points, spin-polarised): 3.8 min on 4 vCPUs (Intel Xeon).", "r²SCAN single point, 20 runs (spin-polarised): from 24 s (22 atoms, 72 k-points, light settings) to 4.7 min (88 atoms, 18 k-points, light settings) on 16 vCPUs, summing to 26 min.", "r²SCAN relaxation (22 atoms, 60 k-points, spin-polarised, 11 steps): 2.4 min on 16 vCPUs (AMD EPYC).", "r²SCAN single point with band energies, 3 runs (22 atoms, spin-polarised): from 28 s (48 k-points, bands at 17 k-points) to 4.4 min (128 k-points, bands at 99 k-points) on 16 vCPUs, summing to 6.8 min.", "r²SCAN+SOC single point with band energies, 2 runs (22 atoms, 48 k-points): 11 min (bands at 17 k-points) and 47 min (with a search for the band edges over many further k-points) on 16 vCPUs (Intel Xeon).", "Together these used 25 vCPU-hours."]}}